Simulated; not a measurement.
{"formula": "Ti5FeRh6", "space_group": "Immm", "property": "magnetocrystalline anisotropy and orbital moments", "method": {"name": "r²SCAN with spin–orbit coupling, in the projected form, by second variation, summed by tetrahedra", "program": "dft", "known_error": "On 20 ferromagnetic metals in our tests, given their measured structures and orders, it had the measured easy direction for 16 and the anisotropy constant within a factor of two for 10, but another order can reverse its sign. r²SCAN has no unique form for spins that can tilt. On 60 random magnets with small cells, in the DFT code but with smearing, older PAW data and coarser k-meshes, the spin–orbit part in its multicollinear form, which we trust less, differed from the projected form's by a median of 21%, and had the other sign for 6. In the projected form, second variation came within 10% of self-consistent runs for 56 of the 58 of those that had both."}, "notes": ["These values belong to the calculated collinear order, which may well not be the real one, and another order would have others.", "The anisotropy is for 0 K, and includes the dipolar energy. We haven't tested the orbital moments against measurements.", "An element's sites are numbered as they come in the structure.", "The remaining notes are on the crystal's structure and ground state.", "r²SCAN puts the magnetic metals Cr, Fe and Co too low in energy beside many of their compounds, so one that has been made can seem unstable, most of all where that element is among its competing phases.", "r²SCAN can give a metal moments that are too large, or that the real one lacks, and can choose the wrong order."], "caution": "The crystal's structure or ground state is in some doubt; see the notes after the results.", "values": {"anisotropy_constant_MJ_per_m3": 0.12, "anisotropy_energy_meV_per_magnetic_atom": 0.12, "easy_axis": "b", "hard_axis": "c", "direction_is_clear_of_the_k_point_error": true, "spin_magnetisation_T": 0.12, "orbital_moments_μB": {"spins along b": {"Ti2": -0.008, "Ti3": -0.005, "Fe": 0.049, "Rh1": 0.01, "Rh2": 0.006}, "spins along a": {"Ti2": -0.011, "Ti3": -0.006, "Fe": 0.057, "Rh1": 0.009, "Rh2": 0.004}}}, "structure": {"cell": {"a": 4.152, "b": 6.819, "c": 12.241}, "sites": [["Ti", "2a", 0, 0, 0], ["Ti", "4i", 0, 0, 0.3605], ["Ti", "4j", 0.5, 0, 0.1833], ["Fe", "2d", 0.5, 0, 0.5], ["Rh", "4h", 0, 0.2824, 0.5], ["Rh", "8l", 0, 0.2309, 0.1675]], "relaxed_in": "r²SCAN", "starting_structure": "a guess, made by putting other elements into another crystal's structure, and relaxing or resizing it with learned potentials"}, "ground_state": {"method": "r²SCAN", "program": "dft", "energy_above_hull_meV_per_atom": 12, "magnetic_order": "ferromagnetic", "kind_of_order_is_decided_in_this_method": false}, "notes_on_the_results": {"notes": ["Spin–orbit coupling is added to the collinear state by second variation. In r²SCAN the spin moments within atomic spheres are Ti1 −0.07, Ti2 −0.42, Ti3 −0.16, Fe 2.93, Rh1 0.16, Rh2 0.08 μB. The magnetic atoms are taken to be those of Fe.", "The easiest direction is b. Spins along a cost 0.124 meV per magnetic atom more, and along c, the hardest, 0.257. The barrier between the first two is K = 0.115 MJ/m³, to within about 0.032 from the k-points and how they are summed.", "In meV per magnetic atom, the energy along a less that along b is made of +0.077 from spin–orbit coupling in second variation with smearing, +0.034 from removing the smearing and +0.014 from the dipolar fields between the atoms (without a sample's shape). Half the change in each element's spin–orbit energy is Ti +0.007, Fe +0.120, Rh −0.055. That splits what two elements cause together equally between them, and would add up to the first part if second order were exact.", "Orbital moments are means over a site's atoms, projected on orthogonalised (Löwdin) atomic orbitals, in second variation, and positive where parallel to the atom's spin.", "The anisotropy field 2|K|/M would be 2.48 T and the hardness 3.26, but no field, magnetic hardness or energy product is given as a value where μ₀M is under 0.2 T.", "The dipolar part is summed over the spin density of the run without spin–orbit coupling. It leaves out each atom's field on itself, taking an atom to be all the points that lie nearest to it. With touching spheres as the atoms, it would be +0.015 meV per magnetic atom, in place of +0.014.", "In its projected form, r²SCAN sees the spin density only along the direction that is being tested, so a tilt of the spins away from that direction has no exchange field.", "The finest k-mesh has 1,944 points. The directions' energies are summed on it by tetrahedra, which have no smearing but converge more slowly with the k-mesh. The density, the spin and orbital moments and the elements' shares have a Gaussian smearing of 0.1 eV. The PAW data and the cutoff, of 561 eV, are the defaults of the DFT code.", "The remaining notes are on the crystal's structure and ground state.", "The magnetic order is undecided, since the lowest states are too close to rank with confidence."]}, "run_times": {"this_property": ["r²SCAN single point (12 atoms, 243 k-points, spin-polarised): 52 s on 4 vCPUs (Intel Xeon).", "NumPy and SciPy, dipolar sum over the spin density: 10 s on 4 vCPUs (Intel Xeon).", "r²SCAN single point with force-theorem magnetic anisotropy, continued from the converged state (12 atoms, 243 k-points, 1,944-point k-mesh for the non-self-consistent bands, spin-polarised): 8.4 min on 4 vCPUs (Intel Xeon).", "Together these used 38 vCPU-minutes."]}}